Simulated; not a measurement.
{"formula": "HgF", "space_group": "I4/mmm", "property": "relaxed structure and ground state", "method": {"name": "r²SCAN", "program": "dft", "spin_orbit_shift_from": {"band gap": "r²SCAN+SOC", "formation energy": "r²SCAN+SOC"}, "in_general": "The crystal is relaxed with density functional theory in a plane-wave PAW code, using r²SCAN, a meta-GGA functional, with spin. DFT starts from a learned potential's guess (PET-MAD or PET-OMat) where that lies near the starting structure, and from the starting structure too where the guess goes far. A few collinear magnetic orders are tried wherever a moment survives, and the relaxation keeps the starting symmetry unless such an order lowers it. All this is at 0 K, for perfectly ordered crystals, without zero-point energy, spin–orbit coupling, a Hubbard U or long-range dispersion forces."}, "structure": {"cell": {"a": 3.67, "c": 10.973}, "sites": [["Hg", "4e", 0, 0, 0.1155], ["F", "4e", 0, 0, 0.3109]], "relaxed_in": "r²SCAN", "starting_structure": "a measured one from the Crystallography Open Database", "before_relaxation": {"space_group": "I4/mmm", "cell": {"a": 3.66, "c": 10.9}, "sites": [["Hg", "4e", 0, 0, 0.111], ["F", "4e", 0, 0, 0.323]]}}, "values": {"volume_Å3_per_atom": 18.48, "density_g_per_cm3": 9.87, "formation_energy_eV_per_atom": -1.358, "cohesive_energy_eV_per_atom": 2.03, "band_gap_eV": 1.85, "least_direct_gap_eV": 2.94, "formation_energy_with_spin_orbit_eV_per_atom": -1.345, "band_gap_with_spin_orbit_eV": 1.87, "magnetic_order": "none"}, "measured": ["Measured at an unlisted temperature: a = 3.660 Å and c = 10.900 Å (Wyckoff, Crystal Structures, volume 1, 1963; COD 9008977). The relaxed volume is 1.2% larger. In the measured cell, the relaxed fractional coordinates put every atom within 0.14 Å of its measured place."], "notes_on_the_results": {"notes": ["Relaxed HgF: space group I4/mmm, 4 atoms in the primitive cell, 18.48 Å³ per atom, 9.87 g/cm³", "Neighbours: Hg has 5 F (1 at 2.14 and 4 at 2.72 Å) and 1 Hg at 2.54 Å. F has 5 Hg (1 at 2.14 and 4 at 2.72 Å).", "The strongest bonds, judged by their lengths, form separate Hg₂F₂ groups, and the shortest contact between those is Hg–F at 2.72 Å.", "Formation energy: −1.358 eV per atom, from solid Hg (space group R-3m) and F₂ molecules.", "Magnetism: no moments survive from a start with parallel spins.", "Band gap (r²SCAN): 1.85 eV, indirect, from the zone-boundary point k = (0.5, 0.5, 0.5) to the zone-boundary point k = (0, 0, 1). The least direct gap is 2.94 eV, at the zone-boundary point k = (0, 0, 1). Here k is in the reciprocal axes of the conventional cell.", "Band gap in r²SCAN, with spin–orbit coupling: 1.87 eV, against 1.85 eV without it. With it the least direct gap is 3.00 eV.", "In r²SCAN the coupling raises the formation energy by 0.013 eV per atom, to −1.345."]}, "run_times": {"this_calculation": ["r²SCAN single point, 2 runs (4 atoms): 3 s (147 k-points, spin-polarised) and 3 s (72 k-points) on 4 vCPUs.", "r²SCAN relaxation, 2 runs (4 atoms): 4 s (147 k-points, 7 steps) and 4 s (512 k-points, 2 steps) on 4 vCPUs (AMD EPYC).", "r²SCAN single point with band energies, 2 runs (4 atoms, 147 k-points): 3 s (bands at 13 k-points) and 4 s (bands at 87 k-points) on 4 vCPUs (AMD EPYC).", "r²SCAN+SOC single point with band energies (4 atoms, 72 k-points, bands at 11 k-points): 4 s on 4 vCPUs (AMD EPYC).", "Together these used 1.7 vCPU-minutes."]}}